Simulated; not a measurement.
{"formula": "CrO(PO4)", "space_group": "Cc", "property": "Bader charges", "method": {"name": "r²SCAN+U (U = 1 eV on Cr), with Bader's analysis of the density", "program": "our DFT code", "known_error": "In our tests on over 100 crystals, our DFT code's and VASP's mean charges of an element differed by 0.01 e in the median, and by about 0.3 e at most, in perchlorates, where our DFT code's match a calculation with all the electrons."}, "notes": ["Sites are numbered by element in the order of the structure's list, and are given only where an element's atoms differ by 0.05 e or more.", "A Bader charge is not an oxidation state: in a salt it's usually smaller, and in an alloy it also counts how the atoms share the space.", "Our own script averages the atoms' charges, and gives any maximum of the density on a bond between two like atoms of a non-metal or metalloid to those atoms.", "The remaining notes are on the crystal's structure and ground state.", "In our tests on oxides, the gap in r²SCAN with a U missed measured ones by 0.5 eV on average, and was about as often too wide as too narrow.", "r²SCAN+U can choose the wrong magnetic order, or give one to a crystal that really has none."], "caution": "The crystal's structure or ground state is in some doubt; see the notes after the results.", "structure": {"cell": {"a": 7.198, "b": 6.843, "c": 7.162, "beta": 113.54}, "sites": [["Cr", "4a", 0, 0.2228, 0], ["P", "4a", 0.1995, 0.3777, 0.7025], ["O", "4a", 0.0485, 0.5098, 0.5384], ["O", "4a", 0.0826, 0.2379, 0.7847], ["O", "4a", 0.1827, 0.1407, 0.1811], ["O", "4a", 0.3041, 0.2394, 0.6044], ["O", "4a", 0.3577, 0.4958, 0.8725]], "relaxed_in": "r²SCAN+U (U = 1 eV on Cr)", "starting_structure": "a calculated one from the Open Quantum Materials Database"}, "values": {"mean_charges_e": {"Cr": 2.23, "P": 3.9, "O": -1.22}, "charges_of_unlike_sites_e": {"O1": -1.39, "O2": -1.38, "O3": -0.56, "O4": -1.36, "O5": -1.42}, "mean_basin_volumes_Å3": {"Cr": 6.8, "P": 2.8, "O": 14.3}}, "ground_state": {"method": "r²SCAN+U", "program": "our DFT code", "energy_above_hull_meV_per_atom": 32, "magnetic_order": "antiferromagnetic"}, "notes_on_the_results": {"notes": ["The remaining notes are on the crystal's structure and ground state.", "Another structure of this formula, one from the Materials Project in space group P4/n, lies 5 meV per atom below the crystal."]}, "run_times": {"this_property": ["Our DFT code, r²SCAN+U single point with Bader charges (28 atoms, 126 k-points, spin-polarised): 73 s on 16 vCPUs (AMD EPYC)."]}}